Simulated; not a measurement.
{"formula": "Li4RhIrO6", "space_group": "C2", "property": "Bader charges", "method": {"name": "r²SCAN, with Bader's analysis of the density", "program": "our DFT code", "known_error": "In our tests on over 100 crystals, our DFT code's and VASP's mean charges of an element differed by 0.01 e in the median, and by about 0.3 e at most, in perchlorates, where our DFT code's match a calculation with all the electrons."}, "notes": ["A Bader charge is not an oxidation state: in a salt it's usually smaller, and in an alloy it also counts how the atoms share the space.", "Our own script averages the atoms' charges, and gives any maximum of the density on a bond between two like atoms of a non-metal or metalloid to those atoms.", "The values leave out spin–orbit coupling.", "The remaining notes are on the crystal's structure and ground state.", "The ground state's two gaps alone don't show whether spin–orbit coupling has inverted the bands.", "The magnetic orders were compared without spin–orbit coupling, which is strong on Ir, and can change which is lowest.", "r²SCAN can choose the wrong magnetic order, or give one to a crystal that really has none."], "caution": "The crystal's structure or ground state is in some doubt; see the notes after the results.", "values": {"mean_charges_e": {"Li": 0.91, "Rh": 1.41, "Ir": 1.86, "O": -1.15}, "mean_basin_volumes_Å3": {"Li": 2.9, "Rh": 11.1, "Ir": 11.3, "O": 12.3}}, "structure": {"cell": {"a": 5.144, "b": 8.698, "c": 5.118, "beta": 110.02}, "sites": [["Li", "2a", 0, 0, 0], ["Li", "2a", 0, 0.3211, 0], ["Li", "2a", 0, 0.6632, 0], ["Li", "2b", 0, 0.1611, 0.5], ["Rh", "2b", 0, 0.8245, 0.5], ["Ir", "2b", 0, 0.4984, 0.5], ["O", "4c", 0.2406, 0.658, 0.7468], ["O", "4c", 0.2477, 0.4904, 0.27], ["O", "4c", 0.2462, 0.3373, 0.7308]], "relaxed_in": "r²SCAN", "starting_structure": "a calculated one from the Open Quantum Materials Database"}, "ground_state": {"method": "r²SCAN", "program": "our DFT code", "energy_above_hull_meV_per_atom": 1, "magnetic_order": "antiferromagnetic", "kind_of_order_is_decided_in_this_method": false}, "notes_on_the_results": {"notes": ["The remaining notes are on the crystal's structure and ground state.", "The magnetic order is undecided, since the lowest states are too close to rank with confidence.", "Without a U, the gap in r²SCAN of a compound with moments on an open d shell can be several times too narrow."]}, "run_times": {"this_property": ["Our DFT code, r²SCAN single point with Bader charges (24 atoms, 500 k-points, spin-polarised): 61 s on 16 vCPUs (Intel Xeon)."]}}